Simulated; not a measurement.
{"formula": "KLi2I3", "space_group": "P-4m2", "property": "electric field gradients and quadrupole couplings", "method": {"name": "r²SCAN+rVV10", "program": "dft", "known_error": "In our tests on 74 crystals, 83 quadrupole couplings of various elements lay typically 10% from the measured ones, and within 25% four times in five, though small ones can be far off."}, "notes": ["The gradients are for atoms at rest. Vzz is the tensor's principal value of largest size. A coupling is the size of eQVzz/h, for the isotope's tabulated quadrupole moment Q (Stone, IAEA, INDC(NDS)-0833, 2021). A site's number counts its element's sites in the structure's order.", "Spin–orbit coupling is left out, which can move the gradients at and beside I. In our tests it moved some heavy elements' by next to nothing, and Bi's in Bi₂Se₃ by over half.", "The remaining notes are on the crystal's structure and ground state.", "The gap of a halide in r²SCAN+rVV10 is typically 25 to 35% too narrow, by our tests.", "With spin–orbit coupling a gap in r²SCAN+rVV10 is usually too narrow, so it needn't be nearer the real one than the gap without."], "caution": "Some of these results are doubtful; see the notes after them.", "values": {"sites": {"K": {"Vzz_1e21_V_per_m2": -0.105, "asymmetry": 0.0, "isotope": "39K", "quadrupole_coupling_size_MHz": 0.153, "highest_NQR_line_MHz": 0.077}, "Li": {"Vzz_1e21_V_per_m2": -0.011, "asymmetry": 0.71, "isotope": "7Li", "quadrupole_coupling_size_MHz": 0.01, "highest_NQR_line_MHz": 0.006}, "I1": {"Vzz_1e21_V_per_m2": 3.38, "asymmetry": 0.0, "Vzz_axis": "along c", "isotope": "127I", "quadrupole_coupling_size_MHz": 56.2, "highest_NQR_line_MHz": 16.9}, "I2": {"Vzz_1e21_V_per_m2": 9.35, "asymmetry": 0.96, "Vzz_axis": "at right angles to c", "isotope": "127I", "quadrupole_coupling_size_MHz": 156, "highest_NQR_line_MHz": 41.4}}}, "structure": {"cell": {"a": 4.347, "c": 10.796}, "sites": [["K", "1a", 0, 0, 0], ["Li", "2g", 0, 0.5, 0.3473], ["I", "1d", 0, 0, 0.5], ["I", "2f", 0.5, 0.5, 0.1891]], "relaxed_in": "r²SCAN+rVV10", "starting_structure": "a calculated one, made by putting other elements into a structure from the Materials Project or the Crystallography Open Database and relaxing it with the learned potential PET-OMat"}, "ground_state": {"method": "r²SCAN+rVV10", "program": "dft", "energy_above_hull_meV_per_atom": 20, "magnetic_order": "none"}, "notes_on_the_results": {"notes": ["By Löwdin's projections, I1's p orbital along the axis of Vzz holds 1.89 electrons, and the two across it 1.90 each on average; I2's p orbital along the axis of Vzz holds 1.88 electrons, and the two across it 1.92 each on average. These counts move charge from anions to cations, so they compare only between sites with like neighbours, and to about 0.03 electron. In our tests an imbalance of under 0.2 electron followed the gradient poorly.", "Where the asymmetry is near 1, Vzz's sign and axis say little."]}, "run_times": {"this_property": ["r²SCAN+rVV10 single point with electric field gradients (6 atoms, 196 k-points): 10 s on 4 vCPUs (Intel Xeon).", "r²SCAN+rVV10 single point (6 atoms, 196 k-points): 12 s on 4 vCPUs (Intel Xeon).", "Together these used 88 vCPU-seconds."]}}